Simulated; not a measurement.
{"title": "The binding of Rh–C pairs in Cu", "host": {"structure": "face-centred cubic", "space_group": "Fm-3m (225)", "sites_in_the_supercell": 108, "its_shortest_side_Å": 10.7}, "method": "Plane-wave PAW DFT in VASP 6.6.1, at 0 K and with no zero-point energy, in one periodic supercell of the ideal crystal. The learned potential PET-MAD proposed starts, and r²SCAN relaxed them. PBEsol and RPBE are single points on those structures, scaled to each one's own volume, and might themselves prefer others. All three share r²SCAN's corrections for a denser k-mesh and for elastic images. Relaxations were at a fixed lattice, at 420 eV on a 2×2×2 shifted mesh. The pairs' began shaken, and any symmetry that they nearly ended with was then made exact. The guests' values are from final single points at 500 eV, on a 4×4×4 shifted mesh, with Gaussian smearing of 0.2 eV extrapolated to none. The denser mesh is 6×6×6 shifted, with r²SCAN's density held, so VASP warns of its stress and forces, which aren't used. The potential relaxed 33 placings of the pair, and r²SCAN 3 of those: the nearest few, and the potential's lowest. So a lower form, or a bound one further apart, can have been missed. Sites are compared without the correction for images, with a replaced atom going to the bulk. Alone, Rh was relaxed with spin. No lone moment over 0.15 μB lasted, and the pairs ran without spin. A run with spin began with a few cycles of PBEsol+U, which aren't meant to converge, so that its moments started full. No value has a U.", "definitions": "A binding energy is the total energy of the two lone guests' cells, less that of the pair's cell and the perfect one, so it's positive where they attract. It's corrected for each cell's elastic energy with its periodic images, by point dipoles in an anisotropic continuum, from r²SCAN's stresses and stiffness in all three methods. Each guest is on the site that r²SCAN found lowest for it alone, of those listed as tried, and may shift in a pair. Only the lowest place of each sort is given, and another, such as a second kind of void, can lie within 0.03 eV. The host lacks only the atoms that the guests replace. No further vacancy, antisite or third guest takes part, and nothing precipitates, though any of those may lie far lower. Spins are collinear, with no spin–orbit coupling. A relaxation volume is that by which the free crystal would swell, and a moment is that in the atom's own sphere. A guest's neighbours are the host's atoms up to 0.35 Å beyond its nearest. A lone guest's offset of under 0.1 Å from its site may only be left from a shaken start.", "lab_check": "Pairs of a substitutional and an interstitial guest missed our mark against measurements. For O with Ti, V and Ta in Nb, r²SCAN binds too weakly by 0.19, 0.14 and 0.24 eV (27, 25 and 80%), so its mean error is 37% of their mean binding, where the mark was 30%. The signs and the order are right. Those measurements (Lauf and Altstetter, Acta Metall. 27, 1979) rest on a model of trapping in alloys of a few per cent. No other host, and no interstitial but O, was checked.", "known_errors": "The cell's size is probably the largest error. Going from 108 to 256 atoms moved r²SCAN's binding energy of the closest pair by 0.004 eV (2%) for Al–Al in Cu and 0.005 (10%) for Cu–Cu in Al, but by 0.08 (48%) for Ti–O in Al, whose greatest fell by 0.06 (60%). So one of under about 0.1 eV may be the cell's, even where the methods agree. Relaxing at the coarser settings can leave 0.02 eV, which is 20% of a weak binding of 0.1 eV. In five cases, denser meshes moved r²SCAN's by up to 0.024 eV (at most 14% of a case's largest), and the other two methods', with the shared correction, by up to 0.04 (at most 42%). In two, a higher cutoff with harder datasets moved them by up to 0.008 eV (5%). Those tests moved a lone guest's relaxation volume by up to 1.3 Å³ (20%). A harder search with the same potential, from another seed, found no lower pair in 6 of 6 cases. All these tests were in Al or Cu, but for one of the self-consistent mesh in Mo. Halving the smearing moves a binding energy by 0.005 eV on average (5% of a weak one), and by up to 0.025. No second code has repeated these values.", "host's_volume_per_atom_Å³": {"r²SCAN": 11.39, "PBEsol": 11.31, "RPBE": 12.41}, "lone_guests_in_r²SCAN": {"Rh": {"site": "in place of Cu", "neighbours_Å": "12 Cu at 2.56", "off_its_site_Å": 0.0, "Bader_charge": -0.43, "moment_μB": 0.0, "relaxation_volume_Å³": 3.2, "principal_elastic_dipoles_eV": [3.2, 3.2, 3.2]}, "C": {"site": "between the sites", "other_sites_tried_eV_above_it": {"off-centre in a vacancy of Cu": 0.98}, "neighbours_Å": "6 Cu at 1.91", "Bader_charge": -0.93, "relaxation_volume_Å³": 9.6, "principal_elastic_dipoles_eV": [9.8, 9.8, 9.8]}}, "pairs": [{"distance_Å": 1.87, "binding_energy_eV": {"r²SCAN": 0.514, "PBEsol": 0.534, "RPBE": 0.553}, "of_which_the_corrections_eV": {"for_images": 0.017, "to_the_densest_mesh": -0.06}, "r²SCAN": {"shared_neighbours": 4, "change_in_relaxation_volume_Å³": 0.5, "host's_largest_move_Å": 0.15, "Rh": {"neighbours_Å": "4 Cu at 2.53, 4 Cu at 2.60, 4 Cu at 2.71", "off_its_site_Å": 0.09, "Bader_charge": -0.19}, "C": {"neighbours_Å": "1 Cu at 1.90, 4 Cu at 1.93", "Bader_charge": -0.82}}}, {"distance_Å": 3.09, "binding_energy_eV": {"r²SCAN": -0.02, "PBEsol": -0.024, "RPBE": -0.036}, "of_which_the_corrections_eV": {"for_images": 0.011, "to_the_densest_mesh": -0.043}, "r²SCAN": {"shared_neighbours": 3, "change_in_relaxation_volume_Å³": -0.4, "host's_largest_move_Å": 0.14, "Rh": {"neighbours_Å": "3 Cu at 2.54, 6 Cu at 2.58, 3 Cu at 2.60", "off_its_site_Å": 0.03, "Bader_charge": -0.4}, "C": {"neighbours_Å": "3 Cu at 1.90, 3 Cu at 1.92", "Bader_charge": -0.92}}}, {"distance_Å": 4.07, "binding_energy_eV": {"r²SCAN": 0.007, "PBEsol": 0.003, "RPBE": 0.012}, "of_which_the_corrections_eV": {"for_images": 0.012, "to_the_densest_mesh": -0.039}, "r²SCAN": {"shared_neighbours": 1, "change_in_relaxation_volume_Å³": 0.1, "host's_largest_move_Å": 0.15, "Rh": {"neighbours_Å": "1 Cu at 2.52, 1 Cu at 2.54, 2 Cu at 2.55, 4 Cu at 2.56, 4 Cu at 2.58", "off_its_site_Å": 0.04, "Bader_charge": -0.43}, "C": {"neighbours_Å": "1 Cu at 1.90, 5 Cu at 1.91", "Bader_charge": -0.93}}}], "greatest_binding_energy_of_these_eV": {"r²SCAN": 0.514, "PBEsol": 0.534, "RPBE": 0.553}, "the_methods'_agreement": {"the_closest_form": "attracts in r²SCAN, PBEsol and RPBE", "each_method's_lowest_form": "attracts in r²SCAN, PBEsol and RPBE", "methods_that_prefer_another_form_than_r²SCAN's_by_over_0.02_eV": "none"}, "pairing_constant": {"about": "The number of pairs over the product of the lone guests' numbers, all three counted per host atom, in a dilute solution at equilibrium. It's summed over the listed forms that bind, each by its number of orientations, and has no vibrational or magnetic entropy, so it's good only to an order of magnitude at best. It's less sure where a lone guest rattles on its site, as F does in Cu, whose 24 orientations could as well count as one. The guests may not move fast enough to reach it.", "log10_at_100_°C": {"r²SCAN": 7.7, "PBEsol": 8.0, "RPBE": 8.2}, "log10_at_400_°C": {"r²SCAN": 4.6, "PBEsol": 4.8, "RPBE": 4.9}}, "atoms_near_r²SCAN's_lowest_pair_Å": "Rh 0.00 0.00 0.00; C 0.00 0.00 1.87; Cu 0.00 0.00 3.78; Cu 1.93 0.00 1.90; Cu -1.93 0.00 1.90; Cu 0.00 1.93 1.90; Cu 0.00 -1.93 1.90; Cu 1.84 0.00 -1.74; Cu -1.84 0.00 -1.74; Cu 0.00 1.84 -1.74; Cu 0.00 -1.84 -1.74; Cu 1.84 1.84 0.06; Cu -1.84 1.84 0.06; Cu 1.84 -1.84 0.06; Cu -1.84 -1.84 0.06; Cu 1.81 1.81 3.69; Cu -1.81 1.81 3.69; Cu 1.81 -1.81 3.69; Cu -1.81 -1.81 3.69", "doubts": ["Some of these results are doubtful; see the notes after them."], "notes_on_the_results": {"doubts": ["At 3.09 and 4.07 Å, the correction to the densest mesh is over half the size of r²SCAN's binding energy, and a denser one could change it again. The methods share that correction, so their agreement doesn't test it."]}, "run_times": ["a reference's energy against its size, by r²SCAN in VASP (1 atoms): 138 s on 32 vCPUs (AMD EPYC).", "a reference's energy against its size, by PBEsol in VASP (1 atoms): 50 s on 32 vCPUs (AMD EPYC).", "a reference's energy against its size, by RPBE in VASP (1 atoms): 55 s on 32 vCPUs (AMD EPYC).", "a relaxation by r²SCAN at the quick settings, in VASP, 9 runs (108 to 109 atoms): 539 to 2,817 s each on 32 vCPUs (AMD EPYC, Intel Xeon).", "the strained host, for its stiffness, by r²SCAN in VASP, 6 runs (1 atoms): 391 to 592 s each on 32 vCPUs (AMD EPYC).", "tests of the perfect cell for a distortion and a moment, by r²SCAN in VASP (108 atoms): 4,659 s on 32 vCPUs (AMD EPYC).", "a single point by r²SCAN at the final settings, and on a denser mesh with its density held, in VASP, 7 runs (108 to 109 atoms): 1,331 to 12,234 s each on 32 vCPUs (AMD EPYC, Intel Xeon).", "a search with the learned potential PET-MAD, 6 runs: 52 to 161 s each on 8 vCPUs (AMD EPYC, Intel Xeon).", "a single point by PBEsol at the final settings, in VASP, 6 runs (108 to 109 atoms): 366 to 1,676 s each on 32 vCPUs (AMD EPYC, Intel Xeon).", "a single point by RPBE at the final settings, in VASP, 6 runs (108 to 109 atoms): 449 to 2,254 s each on 32 vCPUs (AMD EPYC, Intel Xeon)."]}